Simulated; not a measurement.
{"formula": "SrMgAl", "space_group": "Imma", "property": "orbital make-up of the electronic states", "method": {"name": "r²SCAN, with Löwdin's projections of the states", "program": "our DFT code", "known_error": "In our tests on 61 crystals, our DFT code and VASP agreed within 0.05 eV on a centre and 1 point on a share nine times in ten, but another choice of orbitals often changes a share by 10 to 60% of itself, and typically moves a centre by 0.1 eV, or by 0.3 for an early metal's d and 0.7 for a metal's p."}, "notes": ["Our DFT code projects the states on free atoms' orbitals, made orthogonal by Löwdin's method, and our own script averages over energy, so counts and shares are approximate.", "A shell's centre is the mean energy of the middle 80% of its filled states, over all its element's atoms, and its marks are the means around their 10% and 90% points. Its count includes its share of the bonds, so a formally empty shell has one too.", "Energies are from the Fermi level, and states are counted down to −17 eV. A shell may have gaps between its marks, so its centre is a mean and needn't be a level. Weight in a distant band can pull a mark far out, and the centre too.", "Densities of states are of both spins, and are converged to about 5%, except beside narrow peaks and in dips. Those at the Fermi level are averaged over about 0.1 eV, so beside a steep edge they take in its tail.", "The rest of the states lies in shells that aren't named, such as most elements' outer s, or in no orbital, as between the atoms. Most metals' empty p shells aren't projected on, so their neighbours' counts and shares take in part of that weight.", "The empty d shell of Sr is projected on for the shares, and not for the counts.", "The d shell of Sr is wide enough to take in part of the neighbours' states, so its weight at the Fermi level can be too high."], "structure": {"cell": {"a": 6.167, "b": 6.121, "c": 8.571}, "sites": [["Sr", "4e", 0, 0.25, 0.6193], ["Mg", "4a", 0, 0, 0], ["Al", "4c", 0.25, 0.25, 0.25]], "relaxed_in": "r²SCAN", "starting_structure": "a calculated one from the Alexandria database"}, "values": {"filled_shells": {"Al 3p": {"electrons_per_atom": 3.1, "centre_eV": -1.83, "lower_mark_eV": -4.6, "upper_mark_eV": -0.4}}, "states_at_the_fermi_level_per_eV_per_atom": 0.59, "mean_states_per_eV_per_atom_in_ranges_from_the_fermi_level": {"−1.5 to 0 eV": 0.58, "−0.3 to 0 eV": 0.58, "0 to 0.3 eV": 0.55, "0 to 1.5 eV": 0.52}, "shares_at_the_fermi_level_percent": {"Sr 4d": 42, "Al 3p": 32, "the rest": 26}, "states_at_the_fermi_level_per_eV_per_atom_of_its_element": {"Sr 4d": 0.74, "Al 3p": 0.57}}, "ground_state": {"method": "r²SCAN", "program": "our DFT code", "energy_above_hull_meV_per_atom": 35, "magnetic_order": "none"}, "notes_on_the_results": {"notes": ["Within 1.5 eV of the Fermi level the density of states, per eV and atom and averaged over about 0.1 eV, is highest (0.65) at +1.15 eV. Within 1.5 eV of the Fermi level it is lowest (0.38) at the upper end of that range."]}, "run_times": {"this_property": ["Our DFT code, r²SCAN single point with density of states, 2 runs (6 atoms, 8×8×8 k-mesh, 15×15×15 k-mesh for the density of states): 17 to 19 s each on 16 vCPUs (AMD EPYC).", "Of these, the runs added for the analysis of the shells (methods run: r²SCAN) used 4.5 vCPU-minutes.", "Of these, the runs added for the analysis of the Fermi level (methods run: r²SCAN) used 5.1 vCPU-minutes.", "A calculation may also rest on runs that weren't added for it."]}}